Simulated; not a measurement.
{"formula": "Hf2Si0.25Ga0.75", "space_group": "I4/mcm", "property": "random alloy", "of": {"alloy": "Hf2Si1-xGax", "x": 0.75}, "method": {"name": "r²SCAN on a special quasirandom cell of 60 atoms, at 0 K and without the entropy of mixing", "program": "The DFT code, and icet 4.0 for the arrangement", "known_error": "We have no test on such alloys, and in our tests on eight alloys of two metals, the mixing energy missed the measured or fitted one by 17 meV per atom on average, and by 48 in Cu–Au."}, "notes": ["Neither end member was found to have moments, and the cell was calculated without spin.", "The distances are means over each shared site's 10 nearest atoms.", "The formation energy is relative to hcp Hf, α-Ga and diamond Si."], "structure": {"cell": {"a": 6.652, "c": 5.242}, "sites": [["Hf", "8h", 0.1546, 0.6546, 0], [{"Si": 0.25, "Ga": 0.75}, "4a", 0, 0, 0.25]], "relaxed_in": "r²SCAN", "starting_structure": "one between the relaxed Hf2Si and Hf2Ga, both begun in the structure of Hf2Si, which is a calculated one from the Materials Project"}, "values": {"mixing_energy_meV_per_atom": -0.3, "interaction_parameter_eV_per_shared_site": -0.005, "formation_energy_eV_per_atom": -0.547, "density_g_per_cm3": 11.92, "volume_Å3_per_atom": 19.33, "volume_above_vegards_law_percent": 0.1, "mean_nearest_neighbour_distances_Å": {"Hf–Si": 2.82, "Hf–Ga": 2.84, "Si–Si": 2.6, "Si–Ga": 2.62, "Ga–Ga": 2.63}}, "ground_state": {"method": "r²SCAN", "program": "dft", "energy_above_hull_meV_per_atom": 0}, "notes_on_the_results": {"notes": ["The mixing energy takes the end members on the cell's own k-points, and would be −0.7 meV per atom with them on their usual meshes. In our tests on small cells of metals, the k-points left errors of up to 4 meV per atom in the mixing energy.", "The structure is the supercell's average, in Hf2Si's symmetry, and the atoms lie up to 0.04 Å from its sites. A learned potential took the relaxation's first steps, and DFT finished it."]}, "run_times": {"this_property": ["r²SCAN single point, 5 runs (6 atoms): from 5 s (7×7×7 k-mesh, light settings) to 9 s (7×7×7 k-mesh, spin-polarised, light settings) on 4 vCPUs (AMD EPYC), summing to 37 s.", "r²SCAN relaxation (6 atoms, 7×7×7 k-mesh, 5 steps): 10 s on 4 vCPUs (AMD EPYC).", "r²SCAN single point with band energies (6 atoms, 8×8×8 k-mesh, bands at 216 k-points): 19 s on 4 vCPUs (AMD EPYC).", "r²SCAN single point with density of states (6 atoms, 6×6×6 k-mesh, 12×12×12 k-mesh for the density of states): 12 s on 4 vCPUs (AMD EPYC).", "r²SCAN+SOC single point with density of states (6 atoms, 6×6×6 k-mesh, 12×12×12 k-mesh for the density of states): 15 s on 16 vCPUs (AMD EPYC).", "The learned potential PET-MAD, first guess at the structure, which DFT may not use (6 atoms): 15 s on 4 vCPUs (Intel Xeon).", "r²SCAN single point, 18 runs: from 7 s (6 atoms, 256 k-points, light settings) to 42 s (6 atoms, 1,000 k-points) on 4 vCPUs (AMD EPYC), summing to 5.5 min.", "r²SCAN single point (60 atoms, 100 k-points): 5.8 min on 16 vCPUs (AMD EPYC).", "r²SCAN relaxation (6 atoms, 7×7×7 k-mesh, 4 steps): 12 s on 4 vCPUs (AMD EPYC).", "r²SCAN relaxation, 2 runs: 5 s (6 atoms, 768 k-points, 5 steps) and 5.8 min (60 atoms, 48 k-points, 4 steps) on 16 vCPUs (AMD EPYC).", "r²SCAN single point with band energies (6 atoms, 360 k-points, bands at 216 k-points): 21 s on 4 vCPUs (AMD EPYC).", "The learned potential PET-MAD, relaxations of the shaken end members, with the choice of their supercell (60 atoms): 26 s on 4 vCPUs (Intel Xeon).", "icet and the learned potential PET-MAD, search for a special quasirandom structure, and its relaxation to start DFT from (60 atoms): 32 s on 4 vCPUs (AMD EPYC).", "Together these used 3.7 vCPU-hours.", "Of these, the runs added for a random alloy's supercell (methods run: r²SCAN, a learned potential) used 3.7 vCPU-hours.", "A calculation may also rest on runs that weren't added for it.", "Its runs, timed or not, include those on its pure end members."]}}